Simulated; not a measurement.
{"formula": "C6H7Br2NO", "space_group": "P2_1/c", "property": "Bader charges", "method": {"name": "r²SCAN+rVV10, with Bader's analysis of the density", "program": "our DFT code", "known_error": "In our tests on over 100 crystals, our DFT code's and VASP's mean charges of an element differed by 0.01 e in the median, and by about 0.3 e at most, in perchlorates, where our DFT code's match a calculation with all the electrons."}, "notes": ["Sites are numbered by element in the order of the structure's list, and are given only where an element's atoms differ by 0.05 e or more.", "A Bader charge is not an oxidation state: in a salt it's usually smaller, and in an alloy it also counts how the atoms share the space.", "Our own script averages the atoms' charges, and gives any maximum of the density on a bond between two like atoms of a non-metal or metalloid to those atoms.", "The remaining notes are on the crystal's structure and ground state.", "In a crystal of molecules, the gap in r²SCAN+rVV10 was typically 35 to 45% narrower than by G₀W₀ in our tests."], "structure": {"cell": {"a": 14.275, "b": 6.499, "c": 9.327, "beta": 107.98}, "sites": [["C", "4e", 0.071, 0.0857, 0.2746], ["C", "4e", 0.1565, 0.1751, 0.3909], ["C", "4e", 0.2004, 0.6687, 0.0221], ["C", "4e", 0.2334, 0.0072, 0.4438], ["C", "4e", 0.2975, 0.53, 0.8429], ["C", "4e", 0.3396, 0.0732, 0.4911], ["H", "4e", 0.0819, 0.1419, 0.9756], ["H", "4e", 0.1295, 0.7272, 0.9511], ["H", "4e", 0.1844, 0.2022, 0.8341], ["H", "4e", 0.1914, 0.6177, 0.1286], ["H", "4e", 0.253, 0.7052, 0.544], ["H", "4e", 0.284, 0.064, 0.2424], ["H", "4e", 0.3216, 0.6857, 0.8326], ["O", "4e", 0.1303, 0.2506, 0.0146], ["N", "4e", 0.0056, 0.0142, 0.183], ["Br", "4e", 0.3746, 0.1386, 0.9972], ["Br", "4e", 0.4344, 0.5757, 0.1493]], "relaxed_in": "r²SCAN+rVV10", "starting_structure": "a measured one from the Crystallography Open Database"}, "values": {"mean_charges_e": {"C": 0.26, "H": 0.15, "O": -1.15, "N": -1.33, "Br": -0.06}, "charges_of_unlike_sites_e": {"C1": 1.0, "C2": 0.69, "C3": -0.01, "C4": 0.03, "C5": -0.05, "C6": -0.08, "H1": 0.63, "H2": 0.05, "H3": 0.09, "H4": 0.03, "H5": 0.04, "H6": 0.1, "H7": 0.09}, "mean_basin_volumes_Å3": {"C": 8.5, "H": 5.9, "O": 17.3, "N": 21.8, "Br": 34.1}}, "ground_state": {"method": "r²SCAN+rVV10", "program": "our DFT code", "energy_above_hull_meV_per_atom": 399, "magnetic_order": "none"}, "notes_on_the_results": {"notes": ["The basins leave out 3% of the cell, where the density is under 0.001 electrons per bohr³."]}, "run_times": {"this_property": ["Our DFT code, r²SCAN+rVV10 single point with Bader charges (68 atoms, 48 k-points): 72 s on 16 vCPUs (Intel Xeon)."]}}